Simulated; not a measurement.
{"formula": "FeOSe", "space_group": "P2_1/c", "property": "dielectric response", "method": {"name": "r²SCAN+U (U = 2.5 eV on Fe) finite displacements for the vibrations and the Born charges, by forces and Berry phases, and HSE06 perturbation theory for the electronic permittivity, at 0 K, in its magnetic order", "program": "dft", "known_error": "In our tests of this method on magnetic insulators in which HSE06 gave a value, most of them with a U, the electronic permittivity was typically 5% from the measured one (12 crystals, whose mean errors reached 10%), and the static one typically 7% (15, many measured at room temperature, whose mean errors reached 21%)."}, "notes": ["Perturbation theory here doesn't take r²SCAN with spin, so the electronic permittivity is HSE06's, on the same structure.", "The indices and the reflectance, at normal incidence, hold well below the gap and above the vibrations, and the polarisability is by Clausius and Mossotti's relation. A single permittivity is a mean over directions, and the single index and the reflectance follow from the mean electronic permittivity. The principal indices are listed lowest first, and the birefringence is their spread.", "Tensors have x along a and y in the plane of a and b, and a Born tensor is that of the atom at its site's listed position, with a row for each direction of the field.", "The listed frequencies are harmonic, at Γ and transverse, with each degenerate set given once. Stability away from Γ wasn't calculated.", "The remaining notes are on the crystal's structure and ground state.", "r²SCAN can choose the wrong magnetic order, or give one to a crystal that really has none."], "caution": "Some of these results are doubtful; see the notes after them.", "values": {"static_permittivity": 13.9, "electronic_permittivity": 7.19, "ionic_permittivity": 6.74, "refractive_index": 2.68, "principal_refractive_indices": [2.525, 2.676, 2.836], "birefringence": 0.311, "reflectance_below_the_gap": 0.209, "electronic_polarisability_Å3_per_formula_unit": 7.29, "static_permittivity_tensor": [[15.0, 0, -1.4], [0, 14.9, 0], [-1.4, 0, 11.9]], "electronic_permittivity_tensor": [[7.28, 0, -0.83], [0, 7.16, 0], [-0.83, 0, 7.15]], "born_charges_e": [{"site": "Fe", "mean": 2.42, "tensor": [[2.85, 0.24, 0.25], [-0.18, 2.21, -0.03], [0.04, -0.17, 2.19]]}, {"site": "O", "mean": -2.22, "tensor": [[-2.54, 0.17, 0.35], [0.34, -2.0, -0.27], [0.49, -0.29, -2.13]]}, {"site": "Se", "mean": -0.2, "tensor": [[-0.31, 0.75, -0.6], [0.67, -0.22, -0.91], [-0.53, -0.59, -0.06]]}], "infrared_active_frequencies_cm-1": [75, 113, 126, 159, 163, 179, 183, 210, 218, 247, 281, 329, 343, 513, 513], "permittivity_that_each_adds": [0.01, 0.31, 0.37, 0.76, 1.22, 0.55, 0.45, 0.0, 0.28, 0.37, 0.81, 0.0, 0.92, 0.22, 0.47], "other_optical_frequencies_cm-1": [67, 85, 97, 113, 135, 149, 151, 159, 168, 196, 225, 235, 302, 307, 335, 359, 528, 542], "highest_polar_longitudinal_frequency_cm-1": 564}, "structure": {"cell": {"a": 5.741, "b": 5.471, "c": 5.617, "beta": 104.6}, "sites": [["Fe", "4e", 0.206, 0.0194, 0.2331], ["O", "4e", 0.1501, 0.1094, 0.8492], ["Se", "4e", 0.3221, 0.5995, 0.1756]], "relaxed_in": "r²SCAN", "starting_structure": "a calculated one from the Alexandria database"}, "ground_state": {"method": "r²SCAN", "program": "dft", "energy_above_hull_meV_per_atom": 460, "magnetic_order": "antiferromagnetic"}, "notes_on_the_results": {"notes": ["In r²SCAN the gap is under 0.3 eV, so the crystal was relaxed again in r²SCAN+U, with a U of 2.5 eV on Fe. These results are for that crystal, and the structure that is given is the one from which it began. The new cell is 6.2% larger, and its gap on the k-mesh is 0.79 eV.", "Of the 6.74 that the ions add to the mean permittivity, 1.22 comes from the vibration at 163 cm⁻¹ (kinetic energy 61% Fe and 35% Se), 0.92 from that at 343 cm⁻¹ (89% O) and 0.81 from that at 281 cm⁻¹ (91% O). The lowest vibration that adds 0.1 or more is at 113 cm⁻¹ (47% Fe, 38% Se and 15% O), and adds 0.31. The polar vibrations' mean frequency, weighted by what each adds and taken over inverse squares, is 190 cm⁻¹.", "The lowest optical vibration's kinetic energy is 49% Fe and 46% Se, and the highest one's 88% O and 11% Se.", "Where the gap without exact exchange is narrow or closed, as it is here, HSE06's electronic permittivity can be far off.", "The structure's symmetry forbids piezoelectricity.", "For comparison, the crystal was relaxed again and calculated wholly in PBEsol, with a U of 3.5 eV on Fe. Against the new cell's, its volume there is 3.5% smaller. Its gap on the k-mesh is then 0.42 eV. That gives a mean electronic permittivity of 12.19 and a static one of 20.3, with the lowest vibration at 58 cm⁻¹. That relaxation, and any run in PBEsol with phonons or Berry phases, count in this record's times, but not in its values.", "The remaining notes are on the crystal's structure and ground state.", "Without a U, the gap in r²SCAN of a compound with moments on an open d shell can be several times too narrow."]}, "run_times": {"this_property": ["r²SCAN+U single point, 4 runs (12 atoms, spin-polarised): from 10 s (36 k-points, light settings) to 31 s (60 k-points) on 4 vCPUs (AMD EPYC), summing to 81 s.", "r²SCAN+U single point, 2 runs (12 atoms, spin-polarised): 30 s (200 k-points) and 40 s (256 k-points) on 16 vCPUs (AMD EPYC).", "r²SCAN+U search for the lowest filling of the orbitals, 2 runs (12 atoms, spin-polarised, light settings): 35 s (18 k-points) and 50 s (20 k-points) on 4 vCPUs (AMD EPYC).", "r²SCAN+U relaxation (12 atoms, 120 k-points, spin-polarised, 11 steps): 45 s on 16 vCPUs (AMD EPYC).", "r²SCAN+U single point with band energies, 3 runs (12 atoms, 200 k-points, spin-polarised): from 19 s (bands at 45 k-points) to 38 s (bands at 366 k-points) on 16 vCPUs (AMD EPYC), summing to 83 s.", "r²SCAN+U finite-difference Γ-point phonons with their ground state (12 atoms, 126 k-points, spin-polarised): 15 min on 16 vCPUs (AMD EPYC).", "r²SCAN+U single point with Berry-phase polarisation, 19 runs (12 atoms, 7×7×7 k-mesh, spin-polarised): 54 s to 2.9 min each on 16 vCPUs, summing to 28 min.", "HSE06 single point (12 atoms, 40 k-points, spin-polarised): 3.6 min on 16 vCPUs (AMD EPYC).", "HSE06 DFPT permittivity and Born charges with their ground state (12 atoms, 40 k-points, further k-points of its own for the field's response, spin-polarised): 8.3 min on 32 vCPUs (AMD EPYC).", "PBEsol+U single point, 4 runs (12 atoms, spin-polarised): from 10 s (36 k-points, light settings) to 21 s (48 k-points) on 4 vCPUs (AMD EPYC), summing to 62 s.", "PBEsol+U single point, 2 runs (12 atoms, spin-polarised): 22 s (224 k-points) and 29 s (256 k-points) on 16 vCPUs (AMD EPYC).", "PBEsol+U search for the lowest filling of the orbitals, 2 runs (12 atoms, spin-polarised, light settings): 13 s (16 k-points) and 35 s (18 k-points) on 4 vCPUs (AMD EPYC).", "PBEsol+U relaxation (12 atoms, 96 k-points, spin-polarised, 8 steps): 27 s on 16 vCPUs (AMD EPYC).", "PBEsol+U single point with band energies, 4 runs (12 atoms, 224 k-points, spin-polarised): from 15 s (bands at 30 k-points) to 38 s (bands at 357 k-points) on 16 vCPUs (AMD EPYC), summing to 95 s.", "PBEsol+U DFPT Γ-point phonons, permittivity and Born charges with their ground state (12 atoms, 224 k-points, spin-polarised): 69 min on 32 vCPUs (AMD EPYC).", "Together these used 56 vCPU-hours."]}}